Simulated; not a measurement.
{"guest": "H", "face": "RuAl(110)", "about": "H in place of Al, from the face inwards. That bears on whether it gathers at the face of a growing film of RuAl, or is buried in it. The face was cut from the crystal with a = 2.99 Å, with Al and Ru outermost. In r²SCAN+rVV10 a thinner clean slab has a lower magnetic state, which isn't used.", "method": "Plane-wave PAW DFT in VASP 6.6.1, with its usual datasets at 450 eV. rev-vdW-DF2 made the structures, from the proposals of the learned potential PET-MAD. RPBE, BEEF-vdW and r²SCAN+rVV10 are single points on those, with all lengths scaled to each one's own lattice. The face is an ideal one, in a small cell with no other defect, and energies are electronic unless they say otherwise. The slab is Al36Ru36, 10.6 Å thick with its lowest 24 atoms held, in a cell of 0.76 nm² by 24.1 Å. Its k-mesh is 3×3 for structures and 4×4 shifted for energies, which are extrapolated from a Gaussian smearing of 0.2 eV, and have a dipole correction. The slab's runs have no spin, and each state was tested for a magnet from one start in rev-vdW-DF2. Against rev-vdW-DF2's, lengths are +1.0% in RPBE, +0.6% in BEEF-vdW, -0.4% in r²SCAN+rVV10. The guest is counted from ½ H2, in the gas, and the atom that it replaces from solid Al, which needn't be in equilibrium with this compound.", "search": "One Al atom was replaced in each of 3 of its planes. At each site, PET-MAD relaxed 32 starts up to 1.5 Å off the site, and DFT the lowest one or two that stayed within 2.4 Å of it and left the other atoms on theirs. Any structure in which whole planes of the film had slid was set aside, even if lower, since these values are for the unfaulted film. The guest may be lower between the atoms, on top of the face, or where a neighbour has filled the site, none of which is sought here, and nor is any barrier.", "known_errors": ["Our check against measurements, mostly quoted ones, had only lone atoms in pure metals, with no halogen and only two on a lattice site. It added the interstitials' zero-point energies. For the deepest H's energy against the enthalpy of solution in the bulk, in 14 cases (H), rev-vdW-DF2 was off by a mean 0.11 eV (24% of their mean size), and by 21% in the changes between them, which met our mark. The first figure is 42% in RPBE, 52% in BEEF-vdW and 23% in r²SCAN+rVV10. For the face's state against the deepest, beside the enthalpy of segregation, in 15 cases (C, S, Si and H), rev-vdW-DF2 was off by a mean 0.29 eV (23% of their mean size), and by 56% in the changes between them, which missed our mark. The first figure is 25% in RPBE, 25% in BEEF-vdW and 30% in r²SCAN+rVV10. Those on a lattice site were off by 0.70 eV (50%) and 0.75 eV (79%), against measurements that we had marked beforehand as weak.", "In random samples, the differences between a case's states and tops moved by a mean 0.01 eV (1% of their mean size) and at most 0.10 eV, in 174 cases, with two more k-points each way in rev-vdW-DF2. Lone atoms' formation energies then moved by a mean 0.01 eV (1% of their mean size) and at most 0.14 eV, in 171 cases. The Bader charges' grid wasn't tested.", "Our DFT code, a second code with its own datasets, differed on the energies between states and tops by a mean 0.02 eV (1% of their mean size) and at most 0.14 eV, in 122 cases, and in r²SCAN+rVV10 by a mean 0.02 eV (1% of their mean size) and at most 0.15 eV, in 122 cases. It didn't repeat the formation energies.", "On lattice sites, a larger slab moved those differences in rev-vdW-DF2 by a mean 0.11 eV (13% of their mean size) and at most 0.53 eV, in 18 cases, and the formation energies by a mean 0.09 eV (5% of their mean size) and at most 0.59 eV, in 20 cases.", "Between the atoms, a larger slab moved those differences in rev-vdW-DF2 by a mean 0.08 eV (4% of their mean size) and at most 0.37 eV, in 9 cases, and the formation energies by a mean 0.05 eV (4% of their mean size) and at most 0.20 eV, in 9 cases.", "With three times the starts, on the same potential, 1 of 119 states and 1 of 15 tops were new or over 0.05 eV lower."], "sites": [{"site_under_the_outermost_atoms_Å": 0.0, "the_guest_lies": "at the side of the vacancy, whose own cost these energies include", "formation_energy_eV": {"rev-vdW-DF2": 2.56, "RPBE": 2.55, "BEEF-vdW": 2.61, "r²SCAN+rVV10": 2.7, "range": "0.15 eV, 6% of their mean size", "signs": "agree"}, "energy_over_that_at_4.2_Å_eV": {"rev-vdW-DF2": -1.36, "RPBE": -1.35, "BEEF-vdW": -1.45, "r²SCAN+rVV10": -1.47, "range": "0.12 eV, 9% of their mean size", "signs": "agree"}, "in_rev-vdW-DF2": {"move_off_the_site_Å": 1.73, "height_over_the_clean_face's_outermost_atoms_Å": 0.76, "nearest_neighbours_Å": {"Ru": [1.76, 1.78]}, "bader_charge_e": -0.23, "largest_move_of_a_film_atom_Å": 0.22, "it_and_its_neighbours_Å": "H 0.00 0.00 0.76; Ru -0.12 -1.57 -0.02; Ru -0.98 1.25 -0.04"}}, {"site_under_the_outermost_atoms_Å": 2.1, "the_guest_lies": "at the side of the vacancy, whose own cost these energies include", "formation_energy_eV": {"rev-vdW-DF2": 3.57, "RPBE": 3.62, "BEEF-vdW": 3.81, "r²SCAN+rVV10": 3.82, "range": "0.25 eV, 7% of their mean size", "signs": "agree"}, "energy_over_that_at_4.2_Å_eV": {"rev-vdW-DF2": -0.35, "RPBE": -0.28, "BEEF-vdW": -0.25, "r²SCAN+rVV10": -0.35, "range": "0.10 eV, 33% of their mean size", "signs": "agree"}, "in_rev-vdW-DF2": {"move_off_the_site_Å": 1.11, "height_over_the_clean_face's_outermost_atoms_Å": -1.75, "nearest_neighbours_Å": {"Ru": [1.7, 1.91], "Al": [2.12]}, "bader_charge_e": -0.15, "largest_move_of_a_film_atom_Å": 0.58, "it_and_its_neighbours_Å": "H 0.00 0.00 -1.75; Ru -0.11 -0.45 -0.11; Ru 1.86 0.15 -2.15; Al 0.43 -2.04 -2.11"}}, {"site_under_the_outermost_atoms_Å": 4.2, "the_guest_lies": "at the side of the vacancy, whose own cost these energies include", "formation_energy_eV": {"rev-vdW-DF2": 3.92, "RPBE": 3.9, "BEEF-vdW": 4.06, "r²SCAN+rVV10": 4.17, "range": "0.27 eV, 7% of their mean size", "signs": "agree"}, "in_rev-vdW-DF2": {"move_off_the_site_Å": 1.14, "height_over_the_clean_face's_outermost_atoms_Å": -4.93, "nearest_neighbours_Å": {"Ru": [1.79, 1.83], "Al": [2.1]}, "bader_charge_e": -0.19, "largest_move_of_a_film_atom_Å": 0.11, "it_and_its_neighbours_Å": "H 0.00 0.00 -4.93; Ru 0.95 1.35 -4.23; Ru -1.02 0.65 -6.30; Al 1.50 0.01 -6.39"}}], "doubts": ["Some of these results are doubtful; see the notes after them."], "notes_on_the_results": {"doubts": ["The state at 2.1 Å isn't the lowest that was found. A structure with one of the film's atoms moved by over 1.5 Å lies 1.11 eV lower, in rev-vdW-DF2 on the structures' mesh, and such structures weren't sought for themselves."]}, "run_times": ["rev-vdW-DF2 single points on a crystal at several volumes in VASP, 2 runs (1 to 2 atoms): 364 to 379 s each on 16 vCPUs (AMD EPYC).", "RPBE single points on a crystal at several volumes in VASP, 2 runs (1 to 2 atoms): 19 to 29 s each on 16 vCPUs (AMD EPYC).", "BEEF-vdW single points on a crystal at several volumes in VASP, 2 runs (1 to 2 atoms): 347 to 378 s each on 16 vCPUs (AMD EPYC).", "r²SCAN+rVV10 single points on a crystal at several volumes in VASP, 2 runs (1 to 2 atoms): 96 to 100 s each on 16 vCPUs (AMD EPYC).", "a search with the learned potential PET-MAD, 4 runs (72 atoms): 41 to 80 s each on 16 vCPUs (AMD EPYC, Intel Xeon).", "rev-vdW-DF2 relaxation of a slab in VASP, with the learned potential PET-MAD choosing the steps, 11 runs (72 atoms): 670 to 3,188 s each on 16 vCPUs (AMD EPYC, Intel Xeon).", "rev-vdW-DF2 single point on a slab in VASP, with Bader's charges by critic2, 5 runs (72 atoms): 518 to 1,037 s each on 16 vCPUs (AMD EPYC, Intel Xeon).", "RPBE, BEEF-vdW and r²SCAN+rVV10 single points on a slab in VASP, 4 runs (72 atoms): 2,503 to 4,682 s each on 16 vCPUs (AMD EPYC, Intel Xeon).", "rev-vdW-DF2 test for spin in VASP, 4 runs (72 atoms): 1,566 to 2,853 s each on 16 vCPUs (AMD EPYC, Intel Xeon).", "rev-vdW-DF2 relaxation of a molecule, and its single points in four functionals, in VASP (2 atoms): 132 s on 16 vCPUs (AMD EPYC)."]}